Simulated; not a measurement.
{"formula": "Mg2NiO3", "space_group": "Immm", "property": "infrared spectrum", "method": {"name": "PBEsol+U (U = 6.2 eV on Ni), from the harmonic vibrations at Γ and the Born charges", "program": "dft", "known_error": "In our tests of r²SCAN on 200 measured infrared and Raman lines of 41 crystals, half of the frequencies were within 1.6% and nine in ten within 7%, soft ones worst, but no intensity was compared with a measurement; none of those tests was in PBEsol+U."}, "notes": ["By symmetry, the optical modes are 2Ag + 2B2g + 2B3g, seen in Raman spectra alone; and 3B1u + 3B2u + 3B3u, seen in infrared spectra alone.", "The magnetic order has less symmetry than the atoms, and the modes are averaged over its domains, so any splitting that it causes is left out.", "The lines are at their harmonic, transverse frequencies. Stability away from Γ wasn't calculated. Only some are described one by one, mostly the strongest. Intensities are areas, averaged over directions and for a mole of the formula as it's written. A relative one has the largest as 100, and is null where symmetry forbids the line. Brackets give the direction of the field that is absorbed. Only the main shares of the kinetic energy are given. A line with no motion named may still stretch bonds.", "The remaining notes are on the crystal's structure and ground state.", "In our tests on oxides of divalent Mn or Ni, the gap in r²SCAN with a U was mostly too narrow, by up to 1.8 eV.", "r²SCAN+U can choose the wrong magnetic order, or give one to a crystal that really has none."], "caution": "Some of these results are doubtful; see the notes after them.", "structure": {"cell": {"a": 2.972, "b": 4.201, "c": 8.881}, "sites": [["Mg", "4i", 0, 0, 0.3348], ["Ni", "2a", 0, 0, 0], ["O", "2d", 0.5, 0, 0.5], ["O", "4j", 0.5, 0, 0.1683]], "relaxed_in": "r²SCAN+U (U = 2.4 eV on Ni)", "starting_structure": "a calculated one from the Open Quantum Materials Database"}, "values": {"infrared_active_lines": 9, "strongest_line_cm-1": 396, "its_intensity_km_per_mol": 1157, "total_intensity_km_per_mol": 3481, "highest_polar_longitudinal_frequency_cm-1": 657, "lines": [{"frequency_cm-1": 226, "symmetry": "B3u (∥ a)", "relative_intensity": 0, "raman_active": false, "kinetic_energy": "Ni 55%, Mg 37%"}, {"frequency_cm-1": 377, "symmetry": "B3u (∥ a)", "relative_intensity": 43, "raman_active": false, "kinetic_energy": "O 88%", "motion": "stretches Ni–O and Mg–O"}, {"frequency_cm-1": 393, "symmetry": "B1u (∥ c)", "relative_intensity": 99, "raman_active": false, "kinetic_energy": "O 59%, Mg 39%", "motion": "stretches Mg–O"}, {"frequency_cm-1": 396, "symmetry": "B2u (∥ b)", "relative_intensity": 100, "raman_active": false, "kinetic_energy": "O 65%, Mg 30%", "motion": "stretches Mg–O and Ni–O"}, {"frequency_cm-1": 412, "symmetry": "B3u (∥ a)", "relative_intensity": 56, "raman_active": false, "kinetic_energy": "O 73%, Mg 26%", "motion": "stretches Mg–O"}, {"frequency_cm-1": 502, "symmetry": "Ag", "relative_intensity": null, "raman_active": true, "kinetic_energy": "O 100%", "motion": "stretches Ni–O and Mg–O"}], "all_absorbing_lines_cm-1": [226, 278, 304, 377, 393, 396, 412, 471, 495], "their_relative_intensities": [0, 0, 2, 43, 99, 100, 56, 0, 1]}, "ground_state": {"method": "r²SCAN+U", "program": "dft", "energy_above_hull_meV_per_atom": 3, "magnetic_order": "antiferromagnetic"}, "notes_on_the_results": {"notes": ["Perturbation theory here doesn't take r²SCAN+U with spin, so the crystal was relaxed again in PBEsol+U, with a U of 6.2 eV on Ni. These results are for that crystal, and the structure that is given is the one from which it began. The new cell is 0.1% larger, and its gap on the k-mesh is 3.71 eV.", "The second strongest line, at 393 cm⁻¹, is 99% as strong as the strongest, so a small error could make them change places.", "The Born charges, as means over directions and each element's atoms, are 2.06 for Mg, 1.93 for Ni and −2.02 for O."]}, "run_times": {"this_property": ["PBEsol+U single point (12 atoms, 120 k-points, spin-polarised): 16 s on 4 vCPUs (AMD EPYC).", "PBEsol+U single point (12 atoms, 400 k-points, spin-polarised): 7 s on 16 vCPUs (AMD EPYC).", "PBEsol+U relaxation (12 atoms, 120 k-points, spin-polarised, 6 steps): 23 s on 16 vCPUs (AMD EPYC).", "PBEsol+U single point with band energies, 3 runs (12 atoms, 400 k-points, spin-polarised): from 7 s (bands at 35 k-points) to 17 s (bands at 10 k-points) on 16 vCPUs (AMD EPYC), summing to 34 s.", "PBEsol+U DFPT Γ-point phonons, permittivity and Born charges with their ground state (12 atoms, 120 k-points, 320-point k-mesh for the field's response in a reduced basis, spin-polarised): 3.6 min on 16 vCPUs (AMD EPYC).", "Together these used 77 vCPU-minutes."]}}